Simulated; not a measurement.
{"formula": "Ta2Fe5SiB2", "space_group": "P4/mbm", "property": "Mössbauer parameters", "of": {"nucleus": "57Fe"}, "method": {"name": "r²SCAN", "program": "dft", "known_error": "In our tests its isomer shifts missed 37 measured ones by 0.07 mm/s on average, and its splittings were typically a quarter off, but far more in FeSi, FeP and FeSe and where d orbitals are nearly degenerate."}, "notes": ["The parameters are for atoms at rest. Velocities are for the γ ray of 14.41 keV. The splitting has the sign of eQVzz, for the excited level's tabulated quadrupole moment Q of +160 mb (Stone, IAEA, INDC(NDS)-0833, 2021). A site's number counts its element's sites in the structure's order.", "The isomer shift is against α-iron, at room temperature, from the density at the nucleus by a straight line that is fitted to the measured shifts of 37 sites.", "Spin–orbit coupling is left out, which can move the gradients at and beside Ta. In our tests it moved some heavy elements' by next to nothing, and Bi's in Bi₂Se₃ by over half.", "The remaining notes are on the crystal's structure and ground state.", "r²SCAN puts the magnetic metals Cr, Fe and Co too low in energy beside many of their compounds, so one that has been made can seem unstable, most of all where that element is among its competing phases."], "values": {"sites": {"Fe1": {"isomer_shift_mm_per_s": -0.18, "quadrupole_splitting_mm_per_s": 1.17, "Vzz_1e21_V_per_m2": 7.0, "asymmetry": 0.03, "Vzz_axis": "along c"}, "Fe2": {"isomer_shift_mm_per_s": 0.03, "quadrupole_splitting_mm_per_s": 0.66, "Vzz_1e21_V_per_m2": 3.64, "asymmetry": 0.74, "Vzz_axis": "along c"}}, "mean_isomer_shift_mm_per_s": -0.02}, "structure": {"cell": {"a": 8.575, "c": 2.848}, "sites": [["Ta", "4g", 0.1764, 0.6764, 0], ["Fe", "2c", 0, 0.5, 0.5], ["Fe", "8j", 0.0673, 0.2146, 0.5], ["Si", "2a", 0, 0, 0], ["B", "4g", 0.3778, 0.8778, 0]], "relaxed_in": "r²SCAN", "starting_structure": "a calculated one from the Alexandria database"}, "ground_state": {"method": "r²SCAN", "program": "dft", "energy_above_hull_meV_per_atom": 96, "magnetic_order": "none"}, "notes_on_the_results": {"notes": ["By Löwdin's projections, Fe1's d orbitals hold 6.93 electrons, and dxy + dx²−y² − (dxz + dyz)/2 − dz² is +0.15, with z along the axis of Vzz; Fe2's d orbitals hold 7.00 electrons, and dxy + dx²−y² − (dxz + dyz)/2 − dz² is +0.09, with z along the axis of Vzz. These counts move charge from anions to cations, so they compare only between sites with like neighbours, and to about 0.03 electron. A positive imbalance makes Vzz more positive, but uneven p orbitals, which aren't counted, often outweigh it."]}, "run_times": {"this_property": ["r²SCAN single point with electric field gradients (20 atoms, 936 k-points): 26 s on 16 vCPUs (AMD EPYC).", "r²SCAN single point with electric field gradients (20 atoms, 384 k-points): 43 s on 4 vCPUs (AMD EPYC).", "r²SCAN single point (20 atoms, 384 k-points): 65 s on 4 vCPUs (AMD EPYC).", "Together these used 14 vCPU-minutes."]}}